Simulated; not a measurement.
{"formula": "BaSrTeS", "space_group": "R3m", "property": "Raman spectrum", "method": {"name": "harmonic modes at Γ, from force constants by displacements in r²SCAN+rVV10, and Born charges and Raman tensors by perturbation theory in r²SCAN, with Placzek's formula for a powder's areas at 532 nm and 300 K, off resonance", "program": "The DFT code, with our own scripts for the modes, their symmetries and their areas", "known_error": "In our tests on 40 insulators, half of 110 measured Raman lines were met within 1.4%, and nine in ten within 7%; the line of largest area was the one that is measured strongest in 8 of 10 crystals (whose spectra we took from memory), and no efficiency was set against a measured one."}, "notes": ["Strongest means of largest area. Widths aren't calculated, and a narrow line may stand taller.", "Only a few kinds of bond are examined in naming a mode's motion, so it may also stretch others.", "Stability away from Γ wasn't calculated.", "The values leave out spin–orbit coupling.", "The remaining notes are on the crystal's structure and ground state.", "The gap in r²SCAN+rVV10 is typically 20 to 30% too narrow, by our tests.", "With spin–orbit coupling a gap in r²SCAN+rVV10 is usually too narrow, so it needn't be nearer the real one than the gap without."], "caution": "Some of these results are doubtful; see the notes after them.", "structure": {"cell": {"a": 4.596, "c": 22.72}, "sites": [["Ba", "3a", 0, 0, 0], ["Sr", "3a", 0, 0, 0.4846], ["Te", "3a", 0, 0, 0.2372], ["S", "3a", 0, 0, 0.7459]], "relaxed_in": "r²SCAN+rVV10", "starting_structure": "a calculated one from the Alexandria database"}, "values": {"lines_allowed_by_symmetry": 6, "strongest_line_cm-1": 147, "strongest_line_percent_of_area": 57, "strongest_line_efficiency_1e-9_per_cm_per_sr": 130, "total_efficiency_1e-9_per_cm_per_sr": 230, "lines": [{"frequency_cm-1": 83, "symmetry": "E", "area_percent_of_strongest": 34, "kinetic_energy_and_motion": "Ba 59%, Sr 28%"}, {"frequency_cm-1": 107, "symmetry": "E", "area_percent_of_strongest": 4, "kinetic_energy_and_motion": "Te 54%, Sr 42%"}, {"frequency_cm-1": 117, "symmetry": "A1", "area_percent_of_strongest": 15, "kinetic_energy_and_motion": "Te 57%, Ba 39%"}, {"frequency_cm-1": 147, "symmetry": "A1", "area_percent_of_strongest": 100, "kinetic_energy_and_motion": "Sr 70%, Ba 25%"}, {"frequency_cm-1": 159, "symmetry": "E", "area_percent_of_strongest": 5, "kinetic_energy_and_motion": "S 88%; stretches Sr–S and Ba–S"}, {"frequency_cm-1": 185, "symmetry": "A1", "area_percent_of_strongest": 17, "kinetic_energy_and_motion": "S 90%; stretches Ba–S and Sr–S"}], "optical_modes_by_where_symmetry_allows_them": {"Raman and infrared": "3A1 + 3E"}, "mean_electronic_permittivity": 5.01}, "ground_state": {"method": "r²SCAN+rVV10", "program": "dft", "energy_above_hull_meV_per_atom": 75, "magnetic_order": "none"}, "notes_on_the_results": {"notes": ["In the vibration at 147 cm⁻¹, with the largest move of an atom taken as 0.1 Å, the first-order changes of length include +0.05 Å for Sr–S (3.12 Å long), +0.03 Å for Ba–S (3.21 Å long), −0.07 Å for Sr–Te (3.30 Å long) and −0.02 Å for Ba–Te (3.44 Å long).", "With a least direct gap of only 2.39 eV in r²SCAN+rVV10, the Raman strengths are rough, and in our test a gap of 1.2 eV gave ZnO the wrong strongest line. They grow fast as a gap narrows, so any error in the gap shows in them, and a laser of 2.33 eV that is near the real gap, or above it, gives other strengths, by resonance.", "Polar modes are given at their transverse frequencies, with only the Raman area that is scattered within about 15 cm⁻¹ of those. Their longitudinal and oblique waves scatter at other frequencies, up to 237 cm⁻¹, and are left out of the lines, the total and the shares."]}, "run_times": {"this_property": ["r²SCAN+rVV10 finite-difference Γ-point phonons with their ground state (4 atoms, 108 k-points): 15 s on 16 vCPUs (Intel Xeon).", "r²SCAN DFPT permittivity and Born charges with their ground state (4 atoms, 108 k-points, further k-points of its own for the field's response): 42 s on 4 vCPUs (Intel Xeon).", "r²SCAN DFPT Raman tensors and χ⁽²⁾ with their ground state (4 atoms, 5×5×5 k-mesh, 7×7×7 k-mesh for the density and further k-points of its own for the field's response): 85 s on 16 vCPUs (Intel Xeon).", "Together these used 29 vCPU-minutes."]}}